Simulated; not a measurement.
{"formula": "RhAl2", "space_group": "I4/mmm", "property": "plasma frequency and Fermi velocity", "method": {"name": "r²SCAN", "program": "The DFT code and BoltzTraP2 26.3.1", "known_error": "In our tests on 28 metals, its plasma frequencies missed the measured ones by 13% in the median and were mostly too high, most of all in the magnets Fe and FeSn, at 1.7 and 2.6 times the measured."}, "notes": ["BoltzTraP2 interpolated the bands from 444 irreducible k-points. The sums over the Fermi surface are at 300 K, without spin–orbit coupling. The plasma frequency is Drude's, unscreened. All electrons are taken to have one mean free path λ, which isn't calculated. Correlations that make electrons heavier are left out."], "caution": "The crystal's structure or ground state is in some doubt; see the notes after the results.", "values": {"plasma_frequency_eV": 4.65, "rms_fermi_velocity_1e5_m_per_s": 6.64, "resistivity_times_mean_free_path_1e-16_ohm_m2": 15.2, "lowest_plasma_frequency_eV": 4.16, "highest_plasma_frequency_eV": 4.88, "resistivity_times_mean_free_path_along_best_axis_1e-16_ohm_m2": 14.1, "resistivity_times_mean_free_path_along_worst_axis_1e-16_ohm_m2": 18.0}, "structure": {"cell": {"a": 3.174, "c": 8.311}, "sites": [["Rh", "2a", 0, 0, 0], ["Al", "4e", 0, 0, 0.3404]], "relaxed_in": "r²SCAN", "starting_structure": "a calculated one from the Alexandria database"}, "ground_state": {"method": "r²SCAN", "program": "dft", "energy_above_hull_meV_per_atom": 43, "magnetic_order": "none"}, "notes_on_the_results": {"notes": ["The plasma frequency is 4.88 eV in the ab plane and 4.16 along c, with a root mean square of 4.65. On their own k-mesh, these sums have 0.26 states per eV and atom at the Fermi level.", "The resistivity times λ is 14.1 × 10⁻¹⁶ Ω m² in the ab plane and 18.0 along c, with a harmonic mean of 15.2.", "The remaining notes are on the crystal's structure and ground state.", "Another structure of this formula, one from Alexandria in space group Fd-3m, lies 10 meV per atom below the crystal."]}, "run_times": {"this_property": ["r²SCAN single point with band energies, 3 runs (3 atoms, 1,125 k-points): from 5 s (bands at 320 k-points) to 6 s (bands at 444 k-points) on 4 vCPUs (AMD EPYC), summing to 17 s.", "BoltzTraP2, band interpolation and Boltzmann transport, 2 runs (3 atoms, 2 bands): 8 s (161 irreducible k-points) and 9 s (444 irreducible k-points) on 4 vCPUs (AMD EPYC).", "Together these used 2.3 vCPU-minutes."]}}